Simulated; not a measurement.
{"material": "amorphous Ga₀.₉Al₀.₁O₀.₉₁N₀.₃₉ on Si", "family": "amorphous insulators on silicon, germanium and other cubic channels", "design": {"channel": "Si", "host": "Ga", "guest": "Al", "share": 0.1, "nitrogen": 0.3}, "what": "one cell of amorphous Ga₀.₉Al₀.₁O₀.₉₁N₀.₃₉", "formula": "Al6Ga50N22O51", "method": "Quenched from the melt with the learned potential PET-MAD, which also gave the vibrations, and relaxed with its cell in r²SCAN (our DFT code). The gap with vibrations is from one snapshot, so its difference from the gap at rest is noisy. A gap is at Γ. It passes over one filled level for every 20 anions, and up to as many empty ones that are spread over fewer than ten atoms. The optical permittivity is from r²SCAN in VASP.", "check_against_measurements": {"summary": "This method failed its check, against internal photoemission from one group on 12 channels and photoemission from seven groups on silicon. Between channels, a change in the insulator's conduction edge over the channel's valence edge was 0.68 eV off (root mean square), where 0.5 was allowed and predicting no change gives 0.70. A change of insulator was 0.69 eV off for electrons, against 0.64, and 0.87 for holes, against 0.92. Without silica, both were about twice as far off as predicting no change. Against internal photoemission, the conduction edges of insulators other than silica lay 0.5 eV too low on silicon, on average, and 0.5 eV too high on germanium. Barriers for holes were 0.7 eV too high on average, and Al₂O₃'s and HfO₂'s on silicon 0.9 to 2.3 eV too high. Nine of the alloy channels weren't compared, SiGe among them. The channel's gap, which the barrier for electrons subtracts, is unchecked, as are the density, the permittivity and the bonds.", "properties": {}}, "caveats": ["By our own rule, a cell is partly crystallised if its cations' strongest Bragg peak is over half a perfect crystal's. Glassy ones have 0.15 to 0.4 of it, and some lie between.", "The hybrid's gaps of these glasses can miss those of real films by about 2 eV either way. Silica's is 9.9 eV against a measured 8.9 (Afanas'ev and Stesmans, 2000)."], "quench_ps": 13.8, "partly_crystallised": false, "density_g_cm3": 5.109, "optical_permittivity_zz": 4.167, "gap_ev": {"r2scan": 1.788, "hse06": 2.744, "dielectric_dependent_pbe0": 3.383, "dielectric_dependent_pbe0_with_vibrations": 3.284}, "cations": {"Al": {"anions_around": 4.333, "median_bond_angstrom": 1.795}, "Ga": {"anions_around": 4.28, "median_bond_angstrom": 1.922}}, "largest_force_left_ev_angstrom": 0.035, "structure_from_learned_potential": {"lattice_angstrom": [[11.608, 0.0, 0.0], [0.0, 11.608, 0.0], [0.0, 0.0, 11.608]], "sites_fractional": [["O", 0.4511, 0.6608, 0.9956], ["O", 0.7605, 0.5944, 0.811], ["N", 0.0783, 0.1369, 0.8795], ["Ga", 0.5065, 0.9228, 0.6464], ["N", 0.243, 0.6837, 0.408], ["Ga", 0.3215, 0.8149, 0.4499], ["N", 0.0314, 0.651, 0.8325], ["N", 0.7968, 0.1394, 0.3047], ["Ga", 0.1486, 0.3857, 0.3356], ["O", 0.6286, 0.2394, 0.6203], ["O", 0.3383, 0.2796, 0.2552], ["N", 0.1513, 0.507, 0.2193], ["O", 0.3802, 0.5216, 0.7957], ["N", 0.0589, 0.4074, 0.953], ["Ga", 0.3549, 0.1213, 0.3076], ["O", 0.1423, 0.5711, 0.6143], ["O", 0.8752, 0.9111, 0.2243], ["Ga", 0.7801, 0.9069, 0.976], ["O", 0.1401, 0.9234, 0.8194], ["Ga", 0.166, 0.4854, 0.0587], ["Ga", 0.2357, 0.2677, 0.5495], ["Ga", 0.6928, 0.1888, 0.0294], ["O", 0.464, 0.2158, 0.0612], ["Ga", 0.664, 0.7491, 0.2811], ["Ga", 0.6004, 0.9877, 0.1833], ["Ga", 0.5199, 0.9518, 0.399], ["Ga", 0.0687, 0.9063, 0.5153], ["Ga", 0.5546, 0.6863, 0.5135], ["Ga", 0.7871, 0.4854, 0.6861], ["O", 0.0098, 0.0705, 0.1215], ["N", 0.7186, 0.0321, 0.0746], ["Ga", 0.7524, 0.5582, 0.4243], ["Ga", 0.336, 0.9062, 0.1731], ["Ga", 0.1131, 0.0628, 0.736], ["O", 0.8401, 0.2741, 0.4927], ["Ga", 0.7069, 0.2222, 0.7518], ["O", 0.7475, 0.371, 0.7984], ["Ga", 0.4903, 0.2205, 0.5483], ["Ga", 0.8426, 0.7645, 0.5795], ["Al", 0.3458, 0.2946, 0.1061], ["O", 0.2716, 0.7361, 0.7427], ["N", 0.852, 0.1533, 0.7235], ["O", 0.8835, 0.6322, 0.4968], ["Ga", 0.0617, 0.7124, 0.9977], ["N", 0.0701, 0.2409, 0.3023], ["Al", 0.3098, 0.0401, 0.5808], ["Ga", 0.9862, 0.5371, 0.2445], ["N", 0.5169, 0.086, 0.2864], ["Ga", 0.2812, 0.6137, 0.2687], ["Ga", 0.0653, 0.9771, 0.9627], ["Al", 0.3281, 0.3829, 0.749], ["O", 0.679, 0.7176, 0.1237], ["O", 0.5499, 0.4197, 0.9294], ["N", 0.8341, 0.8287, 0.7366], ["Ga", 0.5614, 0.7739, 0.0262], ["Ga", 0.8453, 0.9859, 0.6691], ["Ga", 0.2954, 0.8806, 0.8158], ["O", 0.6674, 0.2855, 0.1558], ["Ga", 0.9162, 0.1487, 0.8756], ["Al", 0.8245, 0.6484, 0.0986], ["N", 0.6934, 0.4877, 0.562], ["O", 0.3742, 0.9735, 0.7186], ["O", 0.304, 0.7469, 0.1719], ["O", 0.4941, 0.8858, 0.1203], ["O", 0.0716, 0.2367, 0.541], ["Ga", 0.916, 0.3889, 0.0278], ["N", 0.0923, 0.8578, 0.0705], ["O", 0.8385, 0.6082, 0.2528], ["O", 0.2323, 0.1384, 0.6695], ["Ga", 0.4247, 0.512, 0.9511], ["Ga", 0.749, 0.4246, 0.188], ["Al", 0.4021, 0.6568, 0.7199], ["Ga", 0.1177, 0.7105, 0.7026], ["O", 0.9802, 0.6115, 0.0907], ["N", 0.6205, 0.6359, 0.3756], ["O", 0.3301, 0.8608, 0.9659], ["O", 0.6821, 0.7274, 0.6036], ["Ga", 0.1085, 0.1241, 0.4139], ["O", 0.6488, 0.8405, 0.9137], ["O", 0.6497, 0.9632, 0.697], ["Ga", 0.2719, 0.5626, 0.5087], ["O", 0.23, 0.9115, 0.5456], ["Ga", 0.8787, 0.7088, 0.8328], ["O", 0.6217, 0.185, 0.8833], ["O", 0.4079, 0.5189, 0.2682], ["Ga", 0.0503, 0.4809, 0.7989], ["O", 0.2056, 0.6278, 0.9898], ["O", 0.1766, 0.3778, 0.7642], ["O", 0.8562, 0.7603, 0.9877], ["Ga", 0.0013, 0.5288, 0.5408], ["N", 0.9473, 0.436, 0.6722], ["Ga", 0.8529, 0.0657, 0.167], ["O", 0.916, 0.3822, 0.1914], ["N", 0.6616, 0.9061, 0.3175], ["Ga", 0.4879, 0.2615, 0.9169], ["N", 0.4768, 0.8344, 0.5101], ["O", 0.325, 0.4353, 0.044], ["Ga", 0.1304, 0.1636, 0.1697], ["Ga", 0.81, 0.9733, 0.3672], ["O", 0.0256, 0.7761, 0.5917], ["N", 0.7808, 0.4947, 0.0427], ["O", 0.0097, 0.461, 0.3969], ["O", 0.8466, 0.24, 0.9896], ["N", 0.2654, 0.4058, 0.4515], ["O", 0.5051, 0.7613, 0.7522], ["O", 0.4181, 0.6031, 0.5796], ["O", 0.4651, 0.062, 0.5419], ["Ga", 0.6271, 0.2071, 0.2974], ["Ga", 0.1627, 0.2755, 0.9027], ["O", 0.3677, 0.9192, 0.3304], ["Ga", 0.6857, 0.344, 0.4984], ["Ga", 0.0378, 0.9166, 0.2163], ["O", 0.9025, 0.9919, 0.9194], ["Al", 0.3125, 0.7259, 0.0244], ["O", 0.834, 0.918, 0.5145], ["N", 0.5435, 0.3002, 0.4124], ["N", 0.0455, 0.9774, 0.3712], ["Ga", 0.8996, 0.2757, 0.3385], ["O", 0.258, 0.0533, 0.1876], ["O", 0.0093, 0.0119, 0.6282], ["Ga", 0.6986, 0.4753, 0.9074], ["N", 0.2709, 0.1354, 0.448], ["Ga", 0.4109, 0.3917, 0.3567], ["Ga", 0.6655, 0.8058, 0.7483], ["O", 0.2055, 0.2498, 0.0608], ["O", 0.3813, 0.3098, 0.6282], ["Ga", 0.9365, 0.2713, 0.6189], ["O", 0.7549, 0.4062, 0.3427], ["O", 0.3449, 0.2842, 0.8618]]}, "structure_after_r2scan": {"lattice_angstrom": [[11.406, -0.016, 0.222], [-0.016, 11.401, -0.154], [0.222, -0.154, 11.935]], "sites_fractional": [["O", 0.4481, 0.6647, 0.9986], ["O", 0.7552, 0.5945, 0.8179], ["N", 0.0764, 0.1373, 0.8775], ["Ga", 0.5064, 0.9287, 0.6433], ["N", 0.2483, 0.6804, 0.4048], ["Ga", 0.3244, 0.8125, 0.4518], ["N", 0.0294, 0.6506, 0.8282], ["N", 0.8035, 0.1431, 0.3075], ["Ga", 0.1512, 0.3892, 0.3322], ["O", 0.622, 0.235, 0.6277], ["O", 0.347, 0.2779, 0.2527], ["N", 0.1522, 0.5105, 0.218], ["O", 0.3817, 0.5211, 0.7945], ["N", 0.0606, 0.4061, 0.9537], ["Ga", 0.36, 0.122, 0.3111], ["O", 0.1409, 0.5695, 0.6078], ["O", 0.8767, 0.9137, 0.2133], ["Ga", 0.7783, 0.9088, 0.9801], ["O", 0.1378, 0.9195, 0.8135], ["Ga", 0.1605, 0.4923, 0.0583], ["Ga", 0.2317, 0.271, 0.5446], ["Ga", 0.667, 0.1881, 0.0378], ["O", 0.4767, 0.2221, 0.0552], ["Ga", 0.6903, 0.7364, 0.2854], ["Ga", 0.6094, 0.9765, 0.1939], ["Ga", 0.5275, 0.9487, 0.4017], ["Ga", 0.0627, 0.906, 0.5121], ["Ga", 0.5548, 0.6875, 0.5135], ["Ga", 0.7816, 0.4829, 0.6944], ["O", 0.0127, 0.0745, 0.119], ["N", 0.7159, 0.0345, 0.0805], ["Ga", 0.7474, 0.5512, 0.4424], ["Ga", 0.3414, 0.9042, 0.1879], ["Ga", 0.1122, 0.0603, 0.7354], ["O", 0.8387, 0.2704, 0.4983], ["Ga", 0.701, 0.2164, 0.754], ["O", 0.7433, 0.368, 0.8022], ["Ga", 0.4875, 0.2226, 0.5486], ["Ga", 0.8405, 0.7634, 0.5809], ["Al", 0.3524, 0.2988, 0.1083], ["O", 0.2686, 0.7342, 0.7339], ["N", 0.8513, 0.1528, 0.7269], ["O", 0.883, 0.6274, 0.4977], ["Ga", 0.0593, 0.7137, 0.9862], ["N", 0.0733, 0.2413, 0.3013], ["Al", 0.3059, 0.0409, 0.5766], ["Ga", 0.9851, 0.5427, 0.2428], ["N", 0.5234, 0.0829, 0.2926], ["Ga", 0.2865, 0.6136, 0.2645], ["Ga", 0.0664, 0.9799, 0.9571], ["Al", 0.326, 0.3814, 0.7474], ["O", 0.681, 0.7196, 0.1254], ["O", 0.5458, 0.422, 0.9278], ["N", 0.8302, 0.828, 0.7357], ["Ga", 0.5637, 0.771, 0.0321], ["Ga", 0.8422, 0.9862, 0.67], ["Ga", 0.2981, 0.8785, 0.8102], ["O", 0.6653, 0.2865, 0.1683], ["Ga", 0.9102, 0.1499, 0.8768], ["Al", 0.8278, 0.6503, 0.0934], ["N", 0.6876, 0.4839, 0.5753], ["O", 0.3671, 0.9772, 0.711], ["O", 0.2952, 0.7492, 0.1683], ["O", 0.4946, 0.8879, 0.1232], ["O", 0.0674, 0.2396, 0.5347], ["Ga", 0.9145, 0.3842, 0.0293], ["N", 0.0986, 0.8595, 0.0585], ["O", 0.8413, 0.6306, 0.246], ["O", 0.2264, 0.1433, 0.6633], ["Ga", 0.4178, 0.5174, 0.9467], ["Ga", 0.7496, 0.4252, 0.1942], ["Al", 0.4011, 0.6542, 0.7168], ["Ga", 0.1137, 0.7117, 0.6978], ["O", 0.9864, 0.6105, 0.0854], ["N", 0.6257, 0.6298, 0.3801], ["O", 0.3349, 0.8653, 0.9534], ["O", 0.678, 0.7273, 0.6072], ["Ga", 0.1053, 0.1246, 0.41], ["O", 0.6496, 0.837, 0.917], ["O", 0.6476, 0.9683, 0.7005], ["Ga", 0.2736, 0.5628, 0.5054], ["O", 0.2247, 0.9113, 0.5408], ["Ga", 0.8744, 0.7112, 0.8309], ["O", 0.6187, 0.1771, 0.8843], ["O", 0.4144, 0.5142, 0.2608], ["Ga", 0.0484, 0.4784, 0.7996], ["O", 0.2084, 0.6284, 0.9821], ["O", 0.1741, 0.3771, 0.7621], ["O", 0.8604, 0.7605, 0.9851], ["Ga", 0.9999, 0.5223, 0.541], ["N", 0.945, 0.4352, 0.6738], ["Ga", 0.8515, 0.0733, 0.1655], ["O", 0.9195, 0.3889, 0.1882], ["N", 0.6735, 0.8998, 0.322], ["Ga", 0.4857, 0.2638, 0.9103], ["N", 0.4781, 0.8356, 0.5122], ["O", 0.3229, 0.4351, 0.0423], ["Ga", 0.1362, 0.1634, 0.1702], ["Ga", 0.8301, 0.9735, 0.3671], ["O", 0.0228, 0.7741, 0.5898], ["N", 0.7787, 0.4934, 0.048], ["O", 0.0057, 0.4579, 0.3945], ["O", 0.8359, 0.2392, 0.9929], ["N", 0.2665, 0.4055, 0.4452], ["O", 0.498, 0.7663, 0.7529], ["O", 0.4177, 0.6004, 0.5781], ["O", 0.4644, 0.0628, 0.5391], ["Ga", 0.6361, 0.2045, 0.3057], ["Ga", 0.1659, 0.2736, 0.9067], ["O", 0.3746, 0.9135, 0.3364], ["Ga", 0.6857, 0.3376, 0.5106], ["Ga", 0.039, 0.9189, 0.203], ["O", 0.9015, 0.9915, 0.9188], ["Al", 0.306, 0.7379, 0.0215], ["O", 0.8338, 0.9175, 0.5164], ["N", 0.5482, 0.3014, 0.4183], ["N", 0.031, 0.9743, 0.3692], ["Ga", 0.9022, 0.2856, 0.3448], ["O", 0.2593, 0.0485, 0.1984], ["O", 0.0087, 0.0125, 0.6282], ["Ga", 0.6995, 0.4736, 0.9156], ["N", 0.269, 0.1341, 0.4465], ["Ga", 0.4176, 0.3924, 0.3555], ["Ga", 0.659, 0.809, 0.7524], ["O", 0.2162, 0.2405, 0.0592], ["O", 0.3756, 0.317, 0.6213], ["Ga", 0.933, 0.2677, 0.6221], ["O", 0.7668, 0.4092, 0.3466], ["O", 0.3433, 0.28, 0.8545]]}, "run_times": ["r²SCAN and HSE06 on the channel's crystal in our DFT code (8 atoms): 26 s on 16 vCPUs (Intel Xeon).", "melt, quench and vibrations of the glass with PET-MAD, 6 runs (129 atoms): 1,239 to 4,733 s each on 4 vCPUs (AMD EPYC, Intel Xeon).", "r²SCAN relaxation of the glass in our DFT code, 6 runs (129 atoms): 116 to 1,002 s each on 16 vCPUs (AMD EPYC, Intel Xeon).", "levels of the glass in our DFT code, once with HSE06 and twice with dielectric-dependent PBE0, 6 runs (129 atoms): 725 to 1,958 s each on 16 vCPUs (AMD EPYC, Intel Xeon).", "melt and quench of the insulator on the channel with PET-MAD, 10 runs (247 atoms): 1,056 to 2,145 s each on 16 vCPUs (AMD EPYC).", "r²SCAN relaxation of the stack in our DFT code, 10 runs (247 atoms): 146 to 595 s each on 16 vCPUs (AMD EPYC, Intel Xeon)."]}